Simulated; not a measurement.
{"formula": "CeCoPH", "space_group": "P4/nmm", "property": "optical response and colour of a metal", "method": {"name": "r²SCAN", "program": "dft", "known_error": "In our tests on 21 metals, its reflectance near 633 nm missed the measured one by 4 percentage points in the median, but by 19 to 28 in copper, TiN and AuAl₂, and in an earlier test by 38 in VN."}, "notes": ["The spectrum is that of independent particles, without local fields or spin–orbit coupling. The free electrons' damping isn't calculated, but taken as 0.1 eV. The transitions between bands are smeared by 0.1 eV, and their lifetimes, which would smooth peaks and dips, are left out.", "A reflectance is a flat surface's at normal incidence, and the colour is that of its mirror reflection in daylight. They and ε are means over polarisations. The film is free-standing and has that mean ε, and the sunlight is AM1.5G. The sphere is far smaller than the wavelength, and a value for a range is a mean over photon energy. The dip is the lowest clear local minimum from 390 to 750 nm, and its place is only rough.", "These are the figures of the magnetic order that is given, and can change much with that order. The plasma energy and colour can be far off if the moments are false. Correlation, which makes the electrons of a narrow f band heavier, is left out, so the real plasma energies are probably lower. r²SCAN misplaces the f levels of Ce, so the transitions from or to them are unreliable.", "The lowest plasmon is taken as the first energy at which ε₁ rises through zero with an ε₂ under 2, or under 5 if that zero is sharp. The strongest peak of energy loss can lie far higher. Over 8 eV ε₁ often grazes zero, so the plasmon can be many eV wide, and another zero could have counted. Its energy hasn't been tested against measurement.", "The remaining notes are on the crystal's structure and ground state.", "r²SCAN leaves the 4f electron of trivalent Ce at the Fermi level, which can make an insulator a metal. A partly filled 4f shell has several states in r²SCAN, and a calculation can end in one that is up to 0.1 eV per atom above the lowest.", "r²SCAN can give a metal moments that are too large, or that the real one lacks, and can choose the wrong order."], "values": {"unscreened_plasma_energy_of_free_electrons_eV": 2.33, "polarisation_of_plasmon_and_onset": "none, as they are those of the mean ε", "lowest_plasmon_eV": 16.36, "interband_onset_eV": null, "reflectance_percent": {"450 nm": 38, "550 nm": 51, "633 nm": 50, "650 nm": 49}, "permittivity_at_633_nm": {"ε1": 6.9, "ε2": 20}, "dip_in_reflectance": {"wavelength_nm": 700, "reflectance_percent": 46}, "interband_ε2": {"0.5 eV": 20, "0.75 eV": 20, "1 eV": 15, "1.25 eV": 21, "1.5 eV": 21, "2 eV": 21, "3 eV": 8.8, "5 eV": 9.2}, "colour_CIELAB": {"L*": 76, "a*": -3, "b*": 12, "C*": 12}, "sunlight_absorbed_by_an_opaque_piece_percent": 53, "daylight_through_a_10_nm_film_percent": 27, "width_of_hyperbolic_range_eV": 0.0, "absorption_of_a_small_sphere_in_water_um2_per_um3": {"400 to 700 nm": 18, "700 to 1350 nm": 4.9}, "mean_interband_ε2_from_800_to_2500_nm": 20}, "structure": {"origin_choice": 2, "cell": {"a": 3.875, "c": 7.614}, "sites": [["Ce", "2c", 0.25, 0.25, 0.3144], ["Co", "2a", 0.75, 0.25, 0], ["P", "2c", 0.25, 0.25, 0.8515], ["H", "2b", 0.75, 0.25, 0.5]], "relaxed_in": "r²SCAN", "starting_structure": "a calculated one from the Alexandria database"}, "ground_state": {"method": "r²SCAN", "program": "dft", "energy_above_hull_meV_per_atom": 0, "magnetic_order": "ferrimagnetic", "kind_of_order_is_decided_in_this_method": false}, "notes_on_the_results": {"notes": ["The free electrons' plasma energy is 2.33 eV (2.3 across c and 2.4 along c). The mean ε₁ first rises through zero at 0.44 eV, but with an ε₂ of 25 that is too damped to count as a plasmon. The lowest zero that is sharp, or has little loss, is the plasmon at 16.36 eV.", "Up to 8 eV, the mean ε₂ of the transitions between bands has local peaks of 21 at 1.4 eV, 21 at 2.0 eV and 9.3 at 5.1 eV. It is already over 1 at 0.3 eV, the lowest energy that is looked at, so no onset is given. A clear window, in which it stays under 1 just above the plasmon, is looked for only where the plasmon lies under 5 eV.", "The absorption of a small sphere of it in water has no strong, clear peak between 0.5 and 5 eV, but rises to 40 μm² per μm³ by 5 eV. The sphere's plasmon needs ε₁ near −3.5 and a small ε₂.", "From 6.68 eV to 6.98 eV, ε₁ is negative for one polarisation and positive for another, and that is the widest of several such stretches. But to count as hyperbolic it has to be larger in size than ε₂ in both, and no such range is 0.05 eV wide. Within that stretch it comes nearest at 6.84 eV, where ε is 2.5 + 6.6i across c and −0.33 + 6.0i along c."]}, "run_times": {"this_property": ["r²SCAN single point with independent-particle optics (8 atoms, 784 k-points, 70 empty bands, k·p interpolation between the k-points, spin-polarised): 14 min on 16 vCPUs (AMD EPYC)."]}}